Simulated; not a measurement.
{"formula": "Ra3CdSi2O8", "space_group": "P-3m1", "property": "refractive index and optical absorption", "method": {"name": "r²SCAN by independent particles, moved to HSE06's gap, without excitons, local fields, phonons or spin–orbit coupling", "program": "dft", "known_error": "In our tests on 54 crystals with direct gaps over 1.2 eV, it missed the refractive index measured below the gap by 3% on average, while Abbe numbers were about a quarter too high, and absorption near the edge was often only half the measured."}, "notes": ["The remaining notes are on the crystal's structure and ground state.", "Nearly all the compounds of Ra from which the hull is built are copies of like elements' compounds, so a missing competing phase is likelier than usual.", "The gap in r²SCAN is typically 20 to 30% too narrow, by our tests."], "caution": "Some of these results are doubtful; see the notes after them.", "structure": {"cell": {"a": 5.828, "c": 7.553}, "sites": [["Ra", "1a", 0, 0, 0], ["Ra", "2d", "1/3", "2/3", 0.3249], ["Cd", "1b", 0, 0, 0.5], ["Si", "2d", "1/3", "2/3", 0.7696], ["O", "2d", "1/3", "2/3", 0.9818], ["O", "6i", 0.1809, 0.8191, 0.6893]], "relaxed_in": "r²SCAN", "starting_structure": "a guess, made by putting other elements into another crystal's structure, with its cell estimated from like compounds, by learned potentials and a fit to DFT's volumes"}, "values": {"refractive_index_at_long_wavelengths": 1.82, "electronic_permittivity": 3.3, "refractive_index_at_589_nm": 1.84, "refractive_index_at_589_nm_by_polarisation": {"across c": 1.83, "along c": 1.86}, "birefringence_at_long_wavelengths": 0.029, "birefringence_at_589_nm": 0.032, "abbe_number": 53, "onset_of_direct_absorption_at_1_per_μm_eV": 5.87, "onset_above_band_gap_eV": 0.9, "onset_of_direct_absorption_at_10_per_μm_eV": 6.29, "direct_absorption_at_589_nm_per_μm": 0, "efficiency_of_an_ideal_solar_cell_0.5_μm_thick_by_direct_absorption_percent": 0.0}, "ground_state": {"method": "r²SCAN", "program": "dft", "energy_above_hull_meV_per_atom": 1, "magnetic_order": "none"}, "notes_on_the_results": {"notes": ["Every transition is moved up by 0.95 eV, which makes the least direct gap 5.13 eV, as in HSE06. The band gap in HSE06 is 4.97 eV, and without phonons nothing is absorbed between the two.", "The transition across r²SCAN's least direct gap, at Γ, is weak: its Kane energy 2|p|²/m is 0.10 eV, as a mean over polarisations (0.16 across c and 0.00 along c). That is summed over the 2 transitions within about 0.03 eV of the lowest. The first transition at that point whose mean Kane energy is 1 eV or more lies 0.78 eV higher.", "Direct absorption that is under 1 per μm, but can still matter in a thick piece, begins at the least direct gap of 5.13 eV.", "The polarisations' onsets lie close together: their spread, from where one reaches 1 per μm to where all do, is 0.05 eV.", "Up to 12 eV, the mean ε₂, smoothed by 0.1 eV, has a peak of 3.8 at 9.8 eV.", "Spin–orbit coupling, which is left out, narrows the least direct gap by 0.09 eV, and may move the onsets by as much.", "The onsets share the error of HSE06's gap. In our tests on crystals other than halides to which it gave 4 to 6 eV, HSE06 missed 14 measured band gaps by 0.4 eV on average, nearly always too narrow, and 28 edges of absorption by as much, either way."]}, "run_times": {"this_property": ["HSE06 single point with band energies (14 atoms, 36 k-points, bands at 4 k-points): 56 s on 16 vCPUs (Intel Xeon).", "r²SCAN single point with independent-particle optics, 2 runs (14 atoms, 100 k-points): 34 s (1 k-point for the optics, 41 empty bands) and 43 min (62 empty bands, k·p interpolation between the k-points) on 4 vCPUs (Intel Xeon).", "Together these used 3.1 vCPU-hours."]}}